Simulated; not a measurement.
{"formula": "RbMnBr2Cl", "space_group": "R-3m", "property": "refractive index and optical absorption", "method": {"name": "r²SCAN+U+rVV10 by independent particles, moved to HSE06's gap, without excitons, local fields, phonons or spin–orbit coupling", "program": "dft", "known_error": "We have no test on magnets, and in our tests on 54 other crystals with direct gaps over 1.2 eV, it missed the refractive index measured below the gap by 3% on average."}, "notes": ["In a magnet one shift for all transitions is crude, and those within an ion's own shell, which colour many such crystals, are missing.", "The onsets share the error of HSE06's gap. We have no test on such salts of divalent manganese, and in our tests on ten ionic halides without moments, to which it gave 4 to 6 eV, HSE06 was 1.1 to 2.6 eV narrower than the measured band gap.", "The remaining notes are on the crystal's structure and ground state.", "In our tests on five chlorides and bromides, the gap in r²SCAN with a U was up to 1.5 eV too narrow.", "r²SCAN+U+rVV10 can choose the wrong magnetic order, or give one to a crystal that really has none."], "structure": {"cell": {"a": 7.337, "c": 27.876}, "sites": [["Rb", "3a", 0, 0, 0], ["Rb", "6c", 0, 0, 0.2254], ["Mn", "3b", 0, 0, 0.5], ["Mn", "6c", 0, 0, 0.3826], ["Br", "18h", 0.1672, 0.8328, 0.558], ["Cl", "9e", 0.5, 0, 0]], "relaxed_in": "r²SCAN+U+rVV10 (U = 1.7 eV on Mn)", "starting_structure": "a calculated one, made by putting other elements into a structure from the Materials Project or the Crystallography Open Database and relaxing it with the learned potential PET-OMat"}, "values": {"refractive_index_at_long_wavelengths": 1.81, "electronic_permittivity": 3.27, "refractive_index_at_589_nm": 1.85, "refractive_index_at_589_nm_by_polarisation": {"across c": 1.84, "along c": 1.85}, "birefringence_at_long_wavelengths": 0.009, "birefringence_at_589_nm": 0.009, "abbe_number": 32, "onset_of_direct_absorption_at_1_per_μm_eV": 4.65, "onset_above_band_gap_eV": 0.01, "onset_of_direct_absorption_at_10_per_μm_eV": 5.19, "direct_absorption_at_589_nm_per_μm": 0, "efficiency_of_an_ideal_solar_cell_0.5_μm_thick_by_direct_absorption_percent": 0.0}, "ground_state": {"method": "r²SCAN+U+rVV10", "program": "dft", "energy_above_hull_meV_per_atom": 7, "magnetic_order": "antiferromagnetic"}, "notes_on_the_results": {"notes": ["Every transition is moved up by 0.64 eV, which makes the least direct gap 4.64 eV, as in HSE06. That is also its band gap.", "The transition across r²SCAN+U+rVV10's least direct gap is weak: its Kane energy 2|p|²/m is 0.46 eV, as a mean over polarisations (0.70 across c and 0.00 along c). Several states lie at each end, and the Kane energy is summed over those at one end. The first transition at that point whose mean Kane energy is 1 eV or more lies 0.33 eV higher.", "Some polarisation reaches 1 per μm at 4.64 eV, and at 4.80 eV all of them do, a spread of 0.16 eV. By axis, it is first reached at 4.64 eV across c and 4.80 eV along c.", "Up to 12 eV, the mean ε₂, smoothed by 0.1 eV, has peaks of 0.76 at 5.2 eV, 2.6 at 6.6 eV, 4.0 at 8.0 eV and 4.6 at 9.4 eV."]}, "run_times": {"this_property": ["HSE06 single point with band energies (30 atoms, 16 k-points, bands at 2 k-points, spin-polarised): 97 s on 32 vCPUs (Intel Xeon).", "r²SCAN+U+rVV10 single point with independent-particle optics (30 atoms, 50 k-points, 317 bands, k·p interpolation between the k-points, spin-polarised): 74 s on 16 vCPUs (AMD EPYC).", "r²SCAN+U+rVV10 single point with independent-particle optics (30 atoms, 50 k-points, 1 k-point for the optics, 104 empty bands, spin-polarised): 88 s on 16 vCPUs (Intel Xeon).", "Together these used 95 vCPU-minutes."]}}